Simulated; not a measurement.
{"formula": "In3GaO6", "space_group": "Ia-3", "property": "dielectric response", "method": {"name": "r²SCAN perturbation theory, at 0 K", "program": "dft", "known_error": "In our tests against measurements, in r²SCAN, electronic permittivities of main-group and closed-shell compounds were typically 4% too high (65 crystals), and static ones under 20 were 4% off (85, mostly measured at room temperature)."}, "notes": ["The indices and the reflectance, at normal incidence, hold well below the gap and above the vibrations, and the polarisability is by Clausius and Mossotti's relation.", "Tensors have x along a and y in the plane of a and b, and a Born tensor is that of the atom at its site's listed position, with a row for each direction of the field.", "The listed frequencies are harmonic, at Γ and transverse, with each degenerate set given once. Stability away from Γ wasn't calculated.", "The remaining notes are on the crystal's structure and ground state.", "The gap of an oxide of Zn, Cd, In or tetravalent Sn in r²SCAN is often half the real one."], "caution": "The crystal's structure or ground state is in some doubt; see the notes after the results.", "structure": {"cell": {"a": 9.935}, "sites": [["In", "24d", 0.2864, 0, 0.25], ["Ga", "8a", 0, 0, 0], ["O", "48e", 0.0868, 0.1331, 0.6291]], "relaxed_in": "r²SCAN", "starting_structure": "an ordered model of a disordered alloy, made by putting other elements into a structure from the Materials Project or the Crystallography Open Database and relaxing it with the learned potential PET-OMat"}, "values": {"static_permittivity": 11.2, "electronic_permittivity": 4.28, "ionic_permittivity": 6.92, "refractive_index": 2.07, "principal_refractive_indices": [2.07, 2.07, 2.07], "birefringence": 0.0, "reflectance_below_the_gap": 0.121, "electronic_polarisability_Å3_per_formula_unit": 15.3, "static_permittivity_tensor": [[11.2, 0, 0], [0, 11.2, 0], [0, 0, 11.2]], "electronic_permittivity_tensor": [[4.28, 0, 0], [0, 4.28, 0], [0, 0, 4.28]], "born_charges_e": [{"site": "In", "mean": 3.22, "tensor": [[3.21, 0, 0], [0, 3.03, 0.2], [0, 0.28, 3.42]]}, {"site": "Ga", "mean": 3.36, "tensor": [[3.36, -0.4, -0.26], [-0.26, 3.36, -0.4], [-0.4, -0.26, 3.36]]}, {"site": "O", "mean": -2.17, "tensor": [[-2.04, 0.02, 0.09], [-0.02, -2.09, -0.23], [0.06, -0.2, -2.38]]}], "infrared_active_frequencies_cm-1": [114, 137, 159, 169, 198, 241, 281, 307, 330, 377, 384, 389, 481, 528, 574, 607], "permittivity_that_each_adds": [0.01, 0.03, 0.0, 0.06, 0.0, 0.13, 0.04, 1.28, 1.59, 1.14, 1.19, 1.24, 0.03, 0.12, 0.02, 0.04], "other_optical_frequencies_cm-1": [109, 122, 126, 129, 146, 148, 161, 204, 206, 221, 230, 275, 281, 315, 333, 355, 372, 392, 404, 421, 449, 458, 479, 484, 509, 523, 538, 568, 599, 619, 625, 643], "highest_polar_longitudinal_frequency_cm-1": 626}, "ground_state": {"method": "r²SCAN", "program": "dft", "energy_above_hull_meV_per_atom": 39, "magnetic_order": "none"}, "notes_on_the_results": {"notes": ["Of the 6.92 that the ions add to the mean permittivity, 1.59 comes from the vibration at 330 cm⁻¹ (kinetic energy 92% O), 1.28 from that at 307 cm⁻¹ (76% O and 16% Ga) and 1.24 from that at 389 cm⁻¹ (92% O). The lowest vibration that adds 0.1 or more is at 241 cm⁻¹ (64% Ga and 29% In), and adds 0.13. The polar vibrations' mean frequency, weighted by what each adds and taken over inverse squares, is 344 cm⁻¹.", "The lowest optical vibration's kinetic energy is 94% In, and the highest one's 97% O.", "The structure's symmetry forbids piezoelectricity.", "The remaining notes are on the crystal's structure and ground state.", "Another structure of this formula, one from Alexandria in space group R-3, lies 19 meV per atom below the crystal."]}, "run_times": {"this_property": ["r²SCAN DFPT Γ-point phonons, permittivity and Born charges with their ground state (40 atoms, 32 k-points, 32-point k-mesh for the density and further k-points of its own for the field's response): 2.5 min on 16 vCPUs (AMD EPYC)."]}}